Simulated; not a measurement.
{"formula": "Sr2FePtO6", "space_group": "P2_1/c", "property": "relaxed structure and formation energy", "method": {"name": "r²SCAN", "program": "our DFT code", "known_error": "On oxides and halides in our tests, it missed measured formation enthalpies by 0.07 eV per atom and volumes by 1% on average. Its competing phases and elements may have used any of our builds. Put on one zero, their energies agreed within 0.13 meV per atom in nine of ten, but about one magnetic run in fifty ended in another state."}, "notes": ["A learned potential took the relaxation's first steps, and DFT finished it. No distortion of lower symmetry was looked for, except any that an order of spins or orbitals brings, so the crystal may be unstable against one.", "The values with spin–orbit coupling rest on a further run, with no atom moved and the spins started along c. All the others leave it out. In our tests on six compounds, our DFT code and VASP differed by 0.01 eV per atom on average in the coupling's effect on the formation energy.", "The hull is built from a list of measured and predicted phases of these elements, in the same method. Most of those were relaxed by a learned potential and then loosely by DFT, which in a few left the potential's cell as it was.", "In our tests the cohesive energies of 22 transition metals missed by 0.4 eV per atom on average, and a compound carries its elements' errors in proportion.", "The states at the Fermi level are averaged over about 0.1 eV.", "A label such as O1 counts that element's sites, in the structure's order.", "Our list of phases has no other structure of this formula, so none was compared.", "Without a U, r²SCAN can turn an insulating oxide or halide with moments into a metal.", "r²SCAN can give a metal moments that are too large, or that the real one lacks, and can choose the wrong order."], "caution": "Some of these results are doubtful; see the notes after them.", "values": {"formation_energy_eV_per_atom": -1.965, "energy_above_hull_meV_per_atom": 37, "cohesive_energy_eV_per_atom": 5.06, "band_gap_eV": 0.0, "states_at_fermi_level_per_eV_per_atom": 0.61, "unenhanced_sommerfeld_coefficient_mJ_per_K2_per_mol_of_atoms": 1.44, "density_g_per_cm3": 7.15, "volume_Å3_per_atom": 12.12, "magnetic_order": "antiferromagnetic", "kind_of_order_is_decided_in_this_method": true, "net_moment_μB_per_formula_unit": 0.0, "formation_energy_with_spin_orbit_eV_per_atom": -1.985, "band_gap_with_spin_orbit_eV": 0.0, "states_at_fermi_level_with_spin_orbit_per_eV_per_atom": 0.46, "dimensions_of_bonding": 3, "is_polar": false, "nearest_neighbours_Å": {"Fe–O": 1.97, "Pt–O": 1.99, "Sr–O": 2.54}, "neighbours": {"Sr": "12 O at 2.54 to 3.07 Å [SrO₁₂ cuboctahedron]", "Fe": "6 O (2 at 1.97 and 4 at 1.98 Å) [FeO₆ octahedron]", "Pt": "6 O at 1.99 Å [PtO₆ octahedron]", "O1": "1 Fe at 1.97 Å, 1 Pt at 1.99 Å (Fe–O–Pt 165°) and 4 Sr at 2.54 to 3.04 Å", "O2": "1 Fe at 1.98 Å, 1 Pt at 1.99 Å (Fe–O–Pt 165°) and 4 Sr at 2.56 to 3.07 Å", "O3": "1 Fe at 1.98 Å, 1 Pt at 1.99 Å (Fe–O–Pt 166°) and 4 Sr at 2.56 to 3.07 Å"}, "shortest_distances_of_other_pairs_Å": {"Sr–Fe": 3.33, "Sr–Pt": 3.33, "Sr–Sr": 3.91, "Fe–Pt": 3.92}, "lowest_mixture_of_other_formulas": [{"formula": "SrFeO3", "space_group": "Pm-3m", "share_of_atoms": 0.5, "formation_energy_eV_per_atom": -2.282, "structure_is_from": "the Materials Project"}, {"formula": "SrPtO3", "space_group": "Cmcm", "share_of_atoms": 0.5, "formation_energy_eV_per_atom": -1.721, "structure_is_by_analogy": true}], "energy_above_that_mixture_meV_per_atom": 37}, "structure": {"cell": {"a": 5.579, "b": 5.537, "c": 9.63, "beta": 125.42}, "sites": [["Sr", "4e", 0.2522, 0.0135, 0.75], ["Fe", "2a", 0, 0, 0], ["Pt", "2d", 0.5, 0, 0.5], ["O", "4e", 0.2015, 0.0021, 0.2491], ["O", "4e", 0.2558, 0.7315, 0.0255], ["O", "4e", 0.2936, 0.23, 0.0252]], "relaxed_in": "r²SCAN", "before_relaxation": {"source": "a calculated one from the Alexandria database", "space_group": "P2_1/c", "cell": {"a": 5.65, "b": 5.624, "c": 9.759, "beta": 125.35}, "sites": [["Sr", "4e", 0.2534, 0.0222, 0.7499], ["Fe", "2a", 0, 0, 0], ["Pt", "2d", 0.5, 0, 0.5], ["O", "4e", 0.1944, 0.0061, 0.2504], ["O", "4e", 0.2522, 0.7216, 0.0294], ["O", "4e", 0.308, 0.2223, 0.029]]}}, "notes_on_the_results": {"notes": ["In r²SCAN+U the crystal comes out ferromagnetic instead.", "Through its 12 O, Sr shares faces with 6 Sr, 4 Fe and 4 Pt, and corners with 12 Sr. Through its 6 O, Fe shares faces with 8 Sr, and corners with 6 Pt. Through its 6 O, Pt shares faces with 8 Sr, and corners with 6 Fe.", "The formation energy is relative to fcc Sr (ferromagnetic in r²SCAN, unlike the real metal; the moments lower that metal by about 8 meV per Sr atom), ferromagnetic bcc Fe, fcc Pt and O₂ molecules.", "The relaxed crystal is itself among the listed phases, one from Alexandria.", "Spin–orbit coupling's change in the states at the Fermi level is so large that it may come from a sharp peak in the density of states, and is then unreliable."]}, "run_times": {"relaxation_and_ground_state": ["The learned potential PET-OMat, first guess at the structure, which DFT may not use (20 atoms): 13 s on 4 vCPUs (Intel Xeon).", "Our DFT code, r²SCAN single point (20 atoms, 36 k-points, spin-polarised): 19 s on 4 vCPUs (AMD EPYC).", "Our DFT code, r²SCAN single point, 25 runs (light settings): from 8 s (20 atoms, 120 k-points) to 55 s (40 atoms, 54 k-points, spin-polarised) on 16 vCPUs (AMD EPYC), summing to 10 min.", "Our DFT code, r²SCAN relaxation, 5 runs (spin-polarised): from 20 s (20 atoms, 150 k-points, 4 steps) to 2.1 min (40 atoms, 200 k-points, 3 steps) on 16 vCPUs (AMD EPYC), summing to 5.2 min.", "Our DFT code, r²SCAN single point with band energies (40 atoms, 200 k-points, bands at 162 k-points, spin-polarised): 5.5 min on 16 vCPUs (AMD EPYC).", "Our DFT code, r²SCAN single point with density of states (40 atoms, 48 k-points, 384-point k-mesh for the density of states, spin-polarised): 2.4 min on 16 vCPUs (AMD EPYC).", "Our DFT code, r²SCAN+SOC single point with density of states (40 atoms, 48 k-points, 384-point k-mesh for the density of states): 8.2 min on 16 vCPUs (AMD EPYC).", "Together these used 8.5 vCPU-hours."]}}